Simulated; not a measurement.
{"property": "adsorption energy", "adsorbate": "SiH2Cl2", "adsorbate_name": "dichlorosilane", "adsorbate_formula": "H2Cl2Si", "surface": "a free monolayer of WS₂", "series": ["Adsorption of the chlorosilanes on a free monolayer of WS₂, changing the number of Cl", "Adsorption of the disubstituted silanes, SiH2X2, on a free monolayer of WS₂, changing the group X", "Adsorption of SiH2Cl2 on layered materials, changing the material"], "definition": "The energy of the slab with one adsorbate, less those of the relaxed clean slab and the free adsorbate, so that a negative one means binding. It has no zero-point, thermal or spin–orbit term.", "method": "Plane-wave PAW DFT, with a dipole correction and Gaussian smearing of 0.01 eV, extrapolated to none. r²SCAN+rVV10 relaxed the slabs at a cutoff of 570 eV with a shifted 2×2 mesh. rev-vdW-DF2, RPBE-D3, HSE06-D3 and ωB97M-V are self-consistent single points on those structures, at 510 eV (570 for ωB97M-V). D3 is the dftd3 library's, with zero damping for RPBE and Becke–Johnson damping for HSE06. The free adsorbate is in a box, at Γ. The DFT code's cutoffs are the middle of a smooth edge, and its single points have its search for lower electronic states. The slab's runs have no spin, and that with the adsorbate was tested for a magnetic state.", "slab": "The sheet has the bulk crystal's lattice, and one atom is held so that it can't drift. Its cell has 32 S and 16 W, and one adsorbate on one side, which is 0.72 per nm².", "search": "The learned potential PET-MAD with D3 proposed poses from 80 starts and 48 further moves. DFT took a few steps in 10 trials, and went on to relax 4. The search was for the whole molecule, and didn't look for its reactions, whose products may lie much lower. Starts were put in contact, so a barrier may lie between the gas and a structure here.", "known_errors": "Against 9 measured energies of hydrocarbons, N₂ and CO on graphite or graphene, r²SCAN+rVV10 passed our check. It missed them by 0.01 eV on average (3% of their mean), and changes between like cases by 0.02 eV (7%). The other methods' errors in the energies were 6% in rev-vdW-DF2 and 6% in RPBE-D3. None of those adsorbates had Cl or Si, so this case counts as unchecked. In 76 adsorptions of molecules on silicon and, less often, its oxide and nitride, mostly weak ones, the mean differences from our values corrected to CCSD(T) were 8% (0.05 eV) for r²SCAN+rVV10, 10% for rev-vdW-DF2, 12% for ωB97M-V, 15% for RPBE-D3 and 17% for HSE06-D3. In 70 random cases, two searches that were at least as thorough as this one differed by over 0.05 eV in five (by up to 1.2 eV, or about 50%), and in a sixth only one of them found a minimum with the molecule whole. So a lower structure is missed in a few per cent or more. In 25 cases, 1.3 to 2 times the area moved the energy by 0.02 eV on average (1%), and 0.19 at most. In 27 cases on nine crystalline faces, a slab half as thick again moved it by 0.01 eV on average (1%) and 0.08 at most, but on rutile TiO₂(110) the thickness moved it by up to 0.3 eV (12%).", "adsorption_energy_eV": {"r²SCAN+rVV10": -0.32, "rev-vdW-DF2": -0.32, "RPBE-D3": -0.38, "HSE06-D3": -0.55, "ωB97M-V": -0.4}, "agreement": "The 5 functionals agree on the sign. They span 0.23 eV, or 72% of r²SCAN+rVV10's value.", "in_r²SCAN+rVV10": {"geometry": {"about": "A bond here is a distance within 0.4 Å of the sum of two covalent radii, or 0.3 Å with H.", "binding": "No atom of it is within bonding distance of the surface, and it has no ordinary hydrogen bond.", "pair_that_comes_nearest_to_a_bond_ang": {"adsorbate Si to surface S": 3.67}, "height_of_its_lowest_Cl_over_the_outermost_S_ang": 3.31, "its_most_changed_bonds_free_and_adsorbed_ang": {"Si–Cl": [[2.04, 2.042], [2.04, 2.042]], "Si–H": [[1.473, 1.474], [1.473, 1.473]]}, "largest_move_in_the_slab_but_for_H_ang": {"S": 0.0}, "shortest_distance_to_its_periodic_images_ang": 9.34}, "parts_of_the_energy_eV": {"straining_the_slab": 0.0, "straining_the_adsorbate": 0.0, "joining_the_two_in_those_shapes": -0.32}, "rVV10's_term_within_the_whole_eV": -0.24, "bader_charges_e": {"net_on_the_adsorbate's_atoms": 0.0}, "dipole_of_the_free_adsorbate_debye": 1.12, "shift_of_the_vacuum_level_on_adsorption_eV": -0.1, "vibrations": {"about": "Harmonic and unscaled. The slab is fixed. Modes against the surface are rough, and those under 100 cm⁻¹ aren't listed.", "free_per_cm": [2277, 2264, 956, 874, 713, 596, 584, 522, 186], "adsorbed_per_cm": [2275, 2260, 953, 862, 707, 594, 575, 519, 187], "change_of_zero_point_energy_on_adsorption_eV": 0.01}, "structure": {"about": "In Å, from the slab's nearest atom, with z along the outward normal.", "cell_ang": [[12.682, 0.0, 0.0], [-6.341, 10.983, 0.0], [0.0, 0.0, 24.0]], "adsorbate": ["Si 0.50 0.26 3.63", "H 0.89 0.47 5.04", "H 1.49 0.80 2.69", "Cl -1.29 1.18 3.32", "Cl 0.31 -1.75 3.31"], "nearest_atoms_of_the_slab": ["S 0.00 0.00 0.00", "S 3.17 0.00 0.01", "S 1.58 2.75 0.01", "S -1.59 2.75 0.00", "S 1.59 -2.75 0.00", "S -1.58 -2.75 0.01", "S -3.17 0.00 0.01", "W 1.59 0.92 -1.56", "S 4.76 2.75 0.01", "W 0.00 -1.83 -1.56"]}}, "orbital_levels_from_the_vacuum_eV": {"about": "A thin slab's edges differ from a thick crystal's, and may be those of either face. An empty level within 1.2 eV of the vacuum is left out.", "r²SCAN+rVV10": {"clean_slab_over_the_whole_zone": {"highest_filled": -5.95, "lowest_empty": -3.98}, "free_adsorbate": {"highest_filled": -8.08}, "clean_slab_on_the_mesh": {"highest_filled": -6.01, "lowest_empty": -3.9}, "with_the_adsorbate_on_the_mesh": {"highest_filled": -5.9, "lowest_empty": -3.8, "shares_of_those_on_the_adsorbate": [0.01, 0.0]}}, "HSE06": {"clean_slab_over_the_whole_zone": {"highest_filled": -6.12, "lowest_empty": -3.79}, "free_adsorbate": {"highest_filled": -8.72}, "clean_slab_on_the_mesh": {"highest_filled": -6.19, "lowest_empty": -3.69}, "with_the_adsorbate_on_the_mesh": {"highest_filled": -6.1, "lowest_empty": -3.6, "shares_of_those_on_the_adsorbate": [0.0, 0.0]}}}, "runs_below": "They are those on the slab with its adsorbate, and any that ran out of memory. The references' had like inputs, and are left out with their warnings. The first steps were stopped after six on purpose, which the DFT code can call a failure.", "run_times": ["search for poses with the learned potential PET-MAD-S 1.6.0 and D3 (53 atoms): 237 s on 16 vCPUs (Intel Xeon).", "r²SCAN+rVV10 first steps from several poses in the DFT code, 3 runs (53 atoms): 272 to 396 s each on 8 vCPUs (AMD EPYC).", "r²SCAN+rVV10 relaxation, 4 runs (53 atoms): 34 to 53 s each on 8 vCPUs (AMD EPYC, Intel Xeon).", "r²SCAN+rVV10 forces at displaced structures, for vibrations, in the DFT code (53 atoms): 1,611 s on 8 vCPUs (AMD EPYC).", "r²SCAN+rVV10 single point, 2 runs (53 atoms): 196 to 281 s each on 8 vCPUs (AMD EPYC).", "rev-vdW-DF2 and RPBE single points (53 atoms): 51 s on 8 vCPUs (AMD EPYC).", "HSE06 single point (53 atoms): 39 s on one H200.", "ωB97M-V single point (53 atoms): 33 s on one H200."]}